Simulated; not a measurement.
{"formula": "YAg", "space_group": "Pm-3m", "property": "relaxed structure and ground state", "method": {"name": "vdW-DF2", "program": "VASP 6.6.1", "in_general": "The crystal is relaxed with density functional theory in VASP, a plane-wave PAW code, using vdW-DF2, a nonlocal van der Waals functional, with spin. DFT starts from a learned potential's guess (PET-MAD or PET-OMat) where that lies near the starting structure, and from the starting structure too where the guess goes far. A few collinear magnetic orders are tried wherever a moment survives, and the relaxation keeps the starting symmetry unless such an order lowers it. All this is at 0 K, for perfectly ordered crystals, without zero-point energy, spin–orbit coupling or a Hubbard U. VASP gives the energies, forces and stresses, and our own optimiser moves the atoms and the cell, with the stress corrected for the finite cutoff."}, "values": {"volume_Å3_per_atom": 25.78, "density_g_per_cm3": 6.34, "formation_energy_eV_per_atom": -0.396, "band_gap_eV": 0.0, "magnetic_order": "none"}, "structure": {"cell": {"a": 3.722}, "sites": [["Y", "1a", 0, 0, 0], ["Ag", "1b", 0.5, 0.5, 0.5]], "relaxed_in": "vdW-DF2", "starting_structure": "a measured one from the Crystallography Open Database", "before_relaxation": {"space_group": "Pm-3m", "cell": {"a": 3.61}, "sites": [["Y", "1a", 0, 0, 0], ["Ag", "1b", 0.5, 0.5, 0.5]]}}, "measured": ["Measured at an unlisted temperature: a = 3.610 Å (IMD special report series 10, 303, 1964; COD 1509564). The relaxed volume is 9.6% larger."], "notes_on_the_results": {"notes": ["Relaxed YAg: space group Pm-3m, 2 atoms in the primitive cell, 25.78 Å³ per atom, 6.34 g/cm³", "Neighbours: Y has 8 Ag at 3.22 Å and 6 Y at 3.72 Å. Ag has 8 Y at 3.22 Å and 6 Ag at 3.72 Å.", "Formation energy: −0.396 eV per atom, from hcp Y (space group P6_3/mmc) and fcc Ag (space group Fm-3m).", "Magnetism: no moments. No lower state came from starting with parallel spins.", "Band gap (vdW-DF2): none, so it is a metal. The density of states at the Fermi level, averaged over about 0.1 eV, is 0.65 per eV per atom."]}, "run_times": {"this_calculation": ["VASP, vdW-DF2 single point, 3 runs (2 atoms, light settings): from 14 s (686 k-points) to 26 s (686 k-points, spin-polarised) on 16 vCPUs (Intel Xeon), summing to 62 s.", "The learned potential PET-OMat, finite-difference Hessian to precondition DFT's relaxation, 2 runs (2 atoms): 8 to 9 s each on 4 vCPUs (AMD EPYC).", "VASP, vdW-DF2 relaxation, 2 runs (2 atoms, 3 steps): 43 s (11×11×11 k-mesh) and 70 s (2,000 k-points) on 16 vCPUs (Intel Xeon).", "VASP, vdW-DF2 single point with band energies (2 atoms, 864 k-points, bands at 85 k-points): 35 s on 16 vCPUs (Intel Xeon).", "Together these used 57 vCPU-minutes."]}}